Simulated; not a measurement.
{"formula": "TlNi(CO3)2", "space_group": "R-3", "property": "band gap", "method": {"name": "HSE06, without phonons or spin–orbit coupling, but for the values that name the coupling", "program": "dft", "known_error": "In our tests on 44 magnetic insulators of 3d metals, HSE06 missed the measured gap, mostly an edge of absorption, by 0.7 eV on average, and was usually too wide."}, "notes": ["Whether the gap is direct is judged in the zone of the magnetic cell, which is twice as large as the crystal's primitive cell and folds its bands.", "HSE06 can hold up moments and open a false gap in a compound that is really a metal, as many with one d electron or a mixed valence are.", "That is with the moments along c, and is only an estimate, since a magnet's band edges may be other states in the two methods.", "The remaining notes are on the crystal's structure and ground state.", "r²SCAN+U can choose the wrong magnetic order, or give one to a crystal that really has none."], "caution": "The crystal's structure or ground state is in some doubt; see the notes after the results.", "values": {"band_gap_eV": 0.88, "gap_type": "indirect", "least_direct_gap_eV": 1.11, "band_gap_with_spin_orbit_eV": 0.88, "sizes_of_the_largest_moments_within_atomic_spheres_μB": {"Ni": 1.74, "Tl": 0.26}}, "structure": {"cell": {"a": 4.865, "c": 16.452}, "sites": [["Tl", "3a", 0, 0, 0], ["Ni", "3b", 0, 0, 0.5], ["C", "6c", 0, 0, 0.2377], ["O", "18f", 0.0461, 0.2843, 0.2393]], "relaxed_in": "r²SCAN+U (U = 2.4 eV on Ni)", "starting_structure": "a calculated one from the Alexandria database"}, "ground_state": {"method": "r²SCAN+U", "program": "dft", "energy_above_hull_meV_per_atom": 64, "band_gap_eV": 0.19, "band_gap_with_spin_orbit_eV": 0.19, "magnetic_order": "antiferromagnetic"}, "notes_on_the_results": {"notes": ["Spin–orbit coupling doesn't change the gap in r²SCAN+U on this structure, and so is taken not to change HSE06's.", "The coupling changes the ground state's gap by at most a third, and on average narrows its direct gaps by under a third of the least one, so the bands are taken not to be inverted by it.", "The remaining notes are on the crystal's structure and ground state.", "In its magnetic order, a distortion strains the crystal by up to 0.5% and shifts atoms by up to 0.01 Å, which is averaged out in the structure that is given."]}, "run_times": {"this_property": ["HSE06 single point with band energies, 3 runs (20 atoms, 45 k-points, spin-polarised): from 38 s to 59 s (both of those: bands at 9 k-points) on 16 vCPUs, summing to 2.5 min.", "PBEsol+U single point, 2 runs (20 atoms, 18 k-points, spin-polarised): 9 to 11 s each on 4 vCPUs (Intel Xeon).", "PBEsol+U search for the lowest filling of the orbitals (20 atoms, 18 k-points, spin-polarised, light settings): 19 s on 4 vCPUs (Intel Xeon).", "Together these used 42 vCPU-minutes."]}}